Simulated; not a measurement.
{"material": "amorphous Zn₄₆Ga₃₅Sn₁₉ oxide", "nominal_atomic_percent": {"Ga": 14.8, "O": 57.72, "Sn": 8.03, "Zn": 19.45}, "how_its_cells_were_made": "The learned potential PET-MAD-S 1.6 cooled 6 melts of about 99 atoms (starting temperature 3000 to 3900 K) at 67 to 210 K/ps, with its pressure corrected to DFT's, to 45% of their starting temperature, and then to 300 K in a few ps. VASP, in r²SCAN+rVV10 without spin, then relaxed each glass's atoms and volume at 0 K. Springs kept the hot anions from pairing. So fast a quench leaves more disorder than a real glass has, and the composition may really crystallise or unmix.", "cell": "Number 5 of 6. One cell's values scatter about the glass's.", "atoms_in_the_cell": {"Ga": 16, "O": 60, "Sn": 8, "Zn": 20}, "structure": {"method": "A learned potential's quench, last relaxed in r²SCAN+rVV10 by our DFT code.", "cubic_cell_side_angstrom": 10.798, "positions_angstrom": {"Ga": [[7.91, 5.13, 2.3], [10.64, 3.33, 3.81], [2.85, 4.53, 4.54], [5.44, 9.22, 7.86], [7.87, 0.26, 6.51], [1.28, 3.11, 6.67], [4.65, 5.71, 0.06], [3.96, 8.84, 0.09], [10.28, 5.38, 7.99], [2.95, 1.05, 7.76], [1.9, 6.39, 10.34], [0.2, 6.12, 2.11], [6.04, 5.09, 4.83], [0.19, 2.59, 9.18], [1.66, 0.48, 10.65], [6.8, 7.93, 10.53]], "O": [[4.29, 7.25, 1.1], [0.37, 8.95, 5.49], [4.59, 3.81, 4.61], [4.48, 0.9, 4.0], [6.32, 10.06, 6.4], [10.44, 7.46, 1.0], [7.49, 5.21, 6.1], [10.59, 6.52, 6.63], [3.12, 8.81, 4.12], [8.34, 8.49, 9.64], [0.99, 10.19, 1.22], [10.34, 3.58, 7.61], [7.65, 3.91, 0.93], [1.74, 5.56, 1.2], [7.54, 0.26, 8.66], [9.83, 1.96, 2.77], [0.39, 5.96, 9.44], [9.81, 3.37, 10.25], [4.68, 1.79, 7.86], [1.86, 2.61, 8.41], [6.79, 3.88, 8.82], [6.95, 4.06, 3.55], [8.59, 5.86, 8.67], [1.69, 2.07, 0.82], [0.24, 2.19, 5.42], [2.48, 8.16, 9.94], [6.07, 6.3, 9.81], [2.8, 10.71, 9.35], [7.26, 6.74, 1.25], [8.41, 6.56, 3.37], [9.95, 4.59, 2.32], [9.04, 10.77, 0.39], [5.99, 9.26, 3.78], [6.55, 9.25, 1.12], [8.85, 9.44, 2.89], [2.97, 6.25, 4.09], [8.45, 7.94, 5.76], [3.32, 5.52, 9.53], [1.8, 3.41, 3.45], [3.83, 9.84, 7.14], [0.14, 0.78, 9.52], [5.94, 7.54, 7.26], [1.46, 0.03, 7.06], [5.82, 6.77, 4.15], [9.69, 4.33, 5.0], [2.39, 7.49, 6.99], [0.31, 6.67, 3.91], [5.36, 9.0, 9.67], [2.08, 4.72, 6.23], [4.93, 5.05, 6.91], [2.87, 2.13, 6.11], [0.03, 8.8, 8.76], [4.45, 4.18, 1.09], [7.34, 2.07, 6.7], [6.7, 1.24, 2.36], [8.93, 0.51, 4.98], [1.33, 0.3, 3.84], [6.03, 1.57, 10.52], [9.52, 10.46, 7.21], [3.74, 10.14, 1.35]], "Sn": [[6.6, 5.74, 7.89], [0.08, 0.15, 5.53], [2.01, 9.15, 8.14], [7.33, 8.17, 2.71], [6.47, 1.94, 8.63], [1.76, 7.57, 5.06], [9.35, 6.3, 5.07], [9.37, 10.29, 9.27]], "Zn": [[2.33, 9.81, 2.66], [3.23, 5.79, 7.58], [9.4, 2.91, 1.19], [4.45, 3.21, 6.58], [5.79, 2.42, 3.67], [5.94, 2.98, 0.96], [8.35, 0.52, 3.17], [4.53, 10.12, 5.21], [4.27, 7.35, 3.1], [8.61, 3.38, 6.24], [9.88, 8.43, 6.97], [7.13, 0.21, 0.49], [0.63, 1.11, 2.19], [2.51, 3.75, 1.33], [2.71, 1.6, 4.27], [9.84, 7.31, 9.95], [6.57, 8.14, 5.49], [10.02, 9.31, 1.4], [8.23, 4.48, 9.99], [5.27, 10.59, 2.46]]}}, "density": {"method": "The volume that VASP's r²SCAN+rVV10 gave after the learned potential's quench.", "known_error": "It was 4% from the measured density (root mean square) in 45 oxide glasses and dense films.", "g_per_cm3": 5.71}, "thermal_conductivity": {"method": "Calculated by the harmonic theory of Allen and Feldman, in r²SCAN+rVV10 without spin, by our plane-wave PAW DFT code. That relaxed the cell's atoms again at its volume, to 0.003 eV/Å, and found its force constants by perturbation theory, at 500 eV and Γ. They were interpolated to 4×4×4 wavevectors, with the long-ranged forces of the Born charges. A mode's diffusivity sums its couplings to the others by the heat flux, and we gave that sum's delta function a Gaussian's standard deviation of 0.98 meV, which is four spacings of the lower half of the modes. The modes have Bose–Einstein statistics, and the structure is frozen at every temperature. Anharmonicity, the long free paths of sound waves, any electrons' heat and a film's interfaces are left out.", "known_error": "It usually reads low, and it failed its check on films. For about 55 bulk oxide glasses at room temperature, it gave a median 0.8 of the measured value, and 0.65 to 1.1 for eight in ten. About a quarter of those were measured as diffusivities, which we multiplied by our own heat capacities. For 19 oxide and nitride films the median was 0.8 too, but that range was 0.5 to 1.6, and it predicted the changes between one laboratory's films no better than assuming none. In–Zn and In–Ga–Zn oxides read 0.45 to 0.75, and no oxide of Hf or Zr could be checked. Other temperatures are nearly unchecked, and the cold values can be much lower still, as Si₃N₄'s was at 100 K.", "cautions": ["Some of these results are doubtful; see the notes after them."], "at_300_k_w_per_m_k": 0.849, "along_x_y_and_z_at_300_k_w_per_m_k": [0.819, 0.836, 0.892], "by_temperature_w_per_m_k": {"100 K": 0.492, "150 K": 0.639, "200 K": 0.736, "250 K": 0.803, "300 K": 0.849, "400 K": 0.905, "500 K": 0.936, "600 K": 0.954}, "notes_on_the_results": {"cautions": ["In this cell, some interpolated modes away from Γ are imaginary, and are left out."]}}, "dielectric_response": {"method": "Perturbation theory in r²SCAN+rVV10 by our DFT code, on a shifted 2×2×2 mesh, with the ions' part from the harmonic modes at Γ. One soft mode can dominate that part in a cell.", "known_error": "These weren't themselves checked against measurements. In 356 oxide cells both constants were a median 2% above those of a method in VASP, whose static constant erred by about 25% against measured oxides. That one was 1.6 to 1.8 times too high for five of nine films with much La or Zr, and only 0.4 to 0.6 of the four highest measured constants, those of Nb₂O₅, SrTa₂O₆, LaLuO₃ and a bismuth borate.", "electronic_dielectric_constant": 3.99, "static_dielectric_constant": 14.1, "mean_born_charges_e": {"Ga": 2.97, "O": -2.03, "Sn": 4.0, "Zn": 2.13}}, "notes_on_the_results": {"remarks": ["1 of the 6 melts showed Bragg peaks at first, and ended amorphous only when cooled again, faster."]}, "run_times": ["r²SCAN+rVV10 relaxation, perturbation theory with a field and Allen–Feldman sums in our DFT code (104 atoms): 658 s on 16 vCPUs (AMD EPYC)."]}